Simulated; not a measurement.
{"material": "amorphous C₇₂Si₂₀H₈ at 2.715 g/cm³", "family": "covalent amorphous films", "design": {"base": "C", "second": "Si", "second_percent": 20, "third": "H", "third_percent": 8, "fourth": null, "fourth_percent": 0, "packing": 96}, "nominal_atomic_percent": {"C": 72.0, "H": 8.0, "Si": 20.0}, "method": "One cell of this glass, which learned potentials quenched from the melt and DFT then relaxed. One cell's values scatter about the glass's. Springs hindered gas molecules from forming while it was hot, and where there is Si they also hinder any O from bonding to C or H. The density is an input. So fast a quench leaves far more dangling bonds than a real film has, and the composition may really crystallise or unmix. VASP then calculated the cells in r²SCAN+rVV10 at one k-point, without spin. A cell counts as relaxed if no force is over 0.15 eV/Å. A learned potential proposes how the ions follow a strain or a field, and directions in which it slides are pinned. That can leave one cell's modulus a fifth too high. The moduli are Voigt's averages, an upper bound. Neighbours are counted within 0.4 Å of the sum of their covalent radii but not across four-membered rings, and their means are over the atoms other than hydrogen. The mean bond length averages each kind of bond's median, and leaves out bonds to hydrogen. The formation energy is from the elements' crystals and molecules, whose runs had their own cutoff and k-meshes, with no correction. The electrons' responses are plain r²SCAN's. The spectrum is of independent electrons on a finer mesh, with the empty bands raised by HSE06's shift. The index is at 633 nm, from ε∞ in a finite field, with that spectrum's dispersion. A defect's absorption can pull a cell's index below √ε∞.", "check_against_measurements": {"summary": "Against measurements on deposited films, at their measured densities, this method's mean error, and its root-mean-square error in a change, were: Young's modulus 15% high and 31% (9 cases, and 4 with no value); index 31% high and 76% (10 cases, and 7 with no value); dielectric constant κ 4% low and 23% (13 cases, and 1 with no value). Over amorphous materials of all sorts, they were 1% high and 2% for 50 bond lengths, and 1% high and 13% for 53 coordination numbers. The index did no better than predicting no change. No formation energy or thermal conductivity was compared.", "properties": {"Young's modulus": {"bar": "missed, with an error in a change of 31%, against a bar of 22% and 143% for predicting no change", "least_change_taken_as_resolved": "37%"}, "dielectric constant κ": {"bar": "missed, with an error in a change of 23%, against a bar of 15% and 40% for predicting no change", "least_change_taken_as_resolved": "27%"}, "mean bond length": {"bar": "missed, with an error in a change of 2.7% among films, against a bar of 2% and 22% for predicting no change", "least_change_taken_as_resolved": "4%"}, "mean coordination number": {"bar": "missed, with an error in a change of 13% (15% among films), against a bar of 10% and 69% for predicting no change", "least_change_taken_as_resolved": "17%"}}, "failed": {"refractive index": "an error in a change of 76%, against a bar of 3.5% and 18% for predicting no change"}}, "atoms_in_the_cell": {"C": 75, "H": 8, "Si": 21}, "density_g_per_cm3": 2.715, "youngs_modulus_gpa": 284.942, "mean_coordination": 3.542, "mean_bond_length_angstrom": 1.671, "formation_energy_ev_per_atom": 0.462, "pressure_gpa": 13.062, "bulk_modulus_gpa": 188.587, "shear_modulus_gpa": 114.143, "failures": [], "structure_from_the_learned_potential": {"cubic_cell_side_angstrom": 9.714, "positions_angstrom": {"C": [[9.69, 3.941, 4.83], [7.759, 2.389, 1.335], [2.004, 1.67, 2.424], [3.939, 1.638, 3.957], [0.838, 0.013, 0.643], [2.789, 0.984, 1.524], [0.121, 1.097, 1.089], [4.733, 0.799, 0.31], [7.433, 7.957, 2.813], [6.528, 2.432, 0.528], [4.221, 1.279, 1.636], [2.376, 4.905, 0.754], [4.156, 2.119, 5.249], [1.068, 6.78, 1.757], [2.029, 5.749, 2.076], [4.421, 9.058, 0.048], [7.526, 3.242, 5.807], [1.136, 4.877, 9.631], [8.516, 7.683, 1.985], [5.809, 0.116, 3.302], [0.638, 1.811, 2.164], [2.979, 2.676, 7.338], [7.736, 4.878, 8.9], [0.382, 6.116, 9.469], [2.949, 8.869, 9.53], [7.04, 6.752, 7.4], [9.487, 2.429, 3.032], [1.776, 2.077, 4.81], [7.418, 7.561, 4.198], [3.824, 8.472, 6.976], [2.601, 1.961, 3.614], [1.126, 7.273, 0.336], [2.544, 7.409, 9.402], [0.49, 4.965, 3.872], [3.86, 3.678, 7.944], [7.525, 8.882, 5.064], [5.808, 3.461, 9.627], [5.465, 5.825, 9.076], [4.591, 3.071, 8.953], [0.382, 3.775, 9.224], [6.153, 1.041, 0.097], [8.094, 6.05, 8.176], [8.41, 4.241, 5.433], [8.334, 6.423, 4.454], [7.906, 5.524, 5.414], [4.114, 1.721, 9.043], [0.957, 9.421, 7.089], [5.453, 2.259, 5.769], [4.78, 0.96, 2.994], [0.194, 8.521, 0.137], [6.448, 1.318, 5.349], [0.251, 2.48, 4.479], [6.454, 8.917, 2.317], [3.232, 1.459, 8.044], [6.149, 3.499, 6.075], [8.524, 1.348, 0.662], [2.841, 4.27, 5.495], [2.968, 4.638, 4.08], [5.888, 6.903, 8.32], [6.355, 4.731, 9.262], [9.402, 6.088, 3.611], [9.028, 1.38, 5.252], [9.436, 6.527, 8.167], [2.21, 0.033, 0.722], [8.919, 9.617, 4.688], [6.213, 9.706, 4.772], [6.686, 5.87, 6.164], [8.201, 2.836, 2.579], [1.835, 4.998, 3.35], [8.55, 8.278, 0.717], [9.644, 6.929, 2.484], [8.711, 3.782, 8.912], [5.731, 4.777, 6.35], [7.697, 1.919, 5.428], [2.913, 2.753, 5.786]], "H": [[1.714, 1.041, 5.177], [8.997, 9.647, 3.598], [2.68, 3.901, 1.039], [9.21, 5.979, 0.39], [4.295, 2.375, 1.618], [2.18, 9.341, 3.087], [5.452, 4.275, 2.62], [7.56, 3.446, 3.198]], "Si": [[3.974, 5.061, 6.799], [0.032, 1.284, 7.015], [0.734, 6.616, 6.568], [2.555, 8.408, 4.138], [6.316, 0.921, 7.818], [8.239, 1.992, 8.562], [7.355, 9.613, 0.811], [0.653, 8.58, 5.432], [2.616, 9.545, 7.781], [1.188, 2.995, 7.801], [3.463, 6.919, 2.671], [1.137, 4.527, 6.155], [4.668, 5.198, 3.471], [9.453, 8.452, 8.075], [5.198, 8.556, 8.159], [5.75, 6.747, 4.785], [3.815, 6.098, 0.273], [7.499, 8.584, 6.964], [4.537, 8.65, 5.288], [2.852, 6.951, 7.456], [4.987, 7.96, 1.433]]}}, "structure_relaxed_by_dft": {"cubic_cell_side_angstrom": 9.714, "positions_angstrom": {"C": [[9.701, 3.932, 4.843], [7.746, 2.407, 1.339], [2.011, 1.679, 2.416], [3.956, 1.634, 3.953], [0.817, 0.009, 0.629], [2.786, 1.01, 1.494], [0.117, 1.097, 1.094], [4.723, 0.804, 0.31], [7.423, 7.917, 2.81], [6.516, 2.441, 0.555], [4.227, 1.284, 1.628], [2.418, 4.915, 0.777], [4.163, 2.086, 5.262], [1.074, 6.788, 1.758], [2.052, 5.764, 2.075], [4.402, 9.074, 0.056], [7.532, 3.217, 5.827], [1.157, 4.875, 9.658], [8.515, 7.676, 1.992], [5.825, 0.105, 3.291], [0.651, 1.81, 2.161], [2.981, 2.681, 7.329], [7.74, 4.888, 8.94], [0.389, 6.109, 9.486], [2.938, 8.88, 9.51], [7.059, 6.752, 7.414], [9.497, 2.443, 3.029], [1.79, 2.063, 4.816], [7.413, 7.535, 4.204], [3.795, 8.456, 6.955], [2.624, 1.953, 3.617], [1.122, 7.273, 0.34], [2.544, 7.408, 9.396], [0.496, 4.961, 3.873], [3.838, 3.682, 7.953], [7.532, 8.869, 5.048], [5.786, 3.484, 9.657], [5.452, 5.853, 9.062], [4.555, 3.094, 8.983], [0.407, 3.784, 9.222], [6.15, 1.034, 0.097], [8.112, 6.058, 8.188], [8.413, 4.218, 5.443], [8.339, 6.401, 4.454], [7.912, 5.507, 5.429], [4.093, 1.738, 9.052], [0.952, 9.435, 7.08], [5.456, 2.232, 5.793], [4.804, 0.964, 2.979], [0.185, 8.507, 0.135], [6.458, 1.304, 5.33], [0.257, 2.469, 4.478], [6.428, 8.863, 2.317], [3.233, 1.469, 8.035], [6.151, 3.472, 6.129], [8.516, 1.365, 0.677], [2.861, 4.263, 5.489], [2.976, 4.616, 4.073], [5.883, 6.915, 8.298], [6.346, 4.736, 9.271], [9.394, 6.073, 3.599], [9.035, 1.37, 5.234], [9.462, 6.5, 8.159], [2.201, 0.048, 0.699], [8.916, 9.608, 4.666], [6.21, 9.682, 4.754], [6.689, 5.853, 6.172], [8.219, 2.882, 2.569], [1.84, 4.988, 3.348], [8.542, 8.297, 0.729], [9.648, 6.931, 2.483], [8.711, 3.799, 8.937], [5.756, 4.751, 6.418], [7.698, 1.91, 5.38], [2.919, 2.748, 5.785]], "H": [[1.736, 1.026, 5.185], [9.004, 9.627, 3.571], [2.734, 3.914, 1.08], [9.205, 5.952, 0.394], [4.309, 2.383, 1.605], [2.163, 9.369, 3.049], [5.352, 4.4, 2.387], [7.591, 3.516, 3.184]], "Si": [[3.991, 5.065, 6.812], [0.008, 1.285, 7.019], [0.732, 6.614, 6.558], [2.538, 8.476, 4.133], [6.323, 0.884, 7.807], [8.212, 2.001, 8.561], [7.337, 9.608, 0.839], [0.654, 8.585, 5.426], [2.613, 9.565, 7.759], [1.184, 3.009, 7.794], [3.441, 6.931, 2.789], [1.157, 4.536, 6.158], [4.677, 5.164, 3.47], [9.477, 8.447, 8.058], [5.173, 8.575, 8.138], [5.747, 6.722, 4.789], [3.849, 6.123, 0.306], [7.535, 8.567, 6.945], [4.53, 8.639, 5.283], [2.835, 6.947, 7.472], [4.892, 7.98, 1.476]]}}, "run_times": ["melt and quenches on learned NEPs in LAMMPS, and an anneal on PET-MAD-S 1.6, 6 runs (104 to 109 atoms): 7,517 to 8,070 s each on 4 vCPUs (AMD EPYC).", "r²SCAN+rVV10 relaxation in VASP, 3 runs (104 to 109 atoms): 225 to 313 s each on 16 vCPUs (AMD EPYC, Intel Xeon).", "a step, with no result, 2 runs: 3,217 to 3,551 s each on 16 vCPUs (AMD EPYC).", "r²SCAN+rVV10 elastic constants in VASP, 3 runs (104 to 109 atoms): 398 to 641 s each on 16 vCPUs (Intel Xeon).", "HSE06 levels in VASP, 2 runs (104 to 109 atoms): 66 to 72 s each on 16 vCPUs (AMD EPYC).", "r²SCAN optical spectrum in VASP, 2 runs (104 to 109 atoms): 219 to 400 s each on 16 vCPUs (AMD EPYC, Intel Xeon)."]}